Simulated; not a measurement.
{"formula": "RbC3O3", "space_group": "C2/m", "property": "orbital make-up of the electronic states", "method": {"name": "r²SCAN, with Löwdin's projections of the states", "program": "our DFT code", "known_error": "In our tests on 61 crystals, our DFT code and VASP agreed within 0.05 eV on a centre and 1 point on a share nine times in ten, but another choice of orbitals often changes a share by 10 to 60% of itself, and typically moves a centre by 0.1 eV, or by 0.3 for an early metal's d and 0.7 for a metal's p."}, "notes": ["Our DFT code projects the states on free atoms' orbitals, made orthogonal by Löwdin's method, and our own script averages over energy, so counts and shares are approximate.", "A shell's centre is the mean energy of the middle 80% of its filled states, over all its element's atoms, and its marks are the means around their 10% and 90% points. Its count includes its share of the bonds, so a formally empty shell has one too.", "What a shell has below the lowest energy that is counted, as in the 2s bands of N, O and F, is left out, so its count can be short.", "Energies are from the valence-band top, and states are counted down to −12 eV, or −17 for Rb 4p. A shell may have gaps between its marks, so its centre is a mean and needn't be a level. Weight in a distant band can pull a mark far out, and the centre too.", "The shares of the highest filled and the lowest empty state are means over any states that are degenerate with them. Those within 0.3 eV can differ, since a flatter band nearby can outweigh that state.", "The rest of the states lies in shells that aren't named, such as most elements' outer s, or in no orbital, as between the atoms. Most metals' empty p shells aren't projected on, so their neighbours' counts and shares take in part of that weight.", "These states are calculated without spin–orbit coupling, which would split Rb 4p.", "The remaining notes are on the crystal's structure and ground state.", "The gap in r²SCAN is typically 20 to 30% too narrow, by our tests."], "structure": {"cell": {"a": 12.476, "b": 8.4, "c": 3.765, "beta": 97.91}, "sites": [["Rb", "4i", 0.1621, 0, 0.5859], ["C", "4g", 0, 0.3232, 0], ["C", "8j", 0.0891, 0.4119, 0.8689], ["O", "4g", 0, 0.1754, 0], ["O", "8j", 0.1643, 0.3395, 0.7573]], "relaxed_in": "r²SCAN", "starting_structure": "a measured one from the Crystallography Open Database"}, "values": {"filled_shells": {"Rb 4p": {"electrons_per_atom": 6.0, "centre_eV": -9.47, "lower_mark_eV": -9.8, "upper_mark_eV": -8.9}, "C 2p": {"electrons_per_atom": 2.0, "centre_eV": -6.13, "lower_mark_eV": -9.5, "upper_mark_eV": -1.3}, "O 2p": {"electrons_per_atom": 4.6, "centre_eV": -3.81, "lower_mark_eV": -7.1, "upper_mark_eV": -0.8}}, "shares_within_0.3_eV_of_the_valence_band_top_percent": {"O 2p": 69, "C 2p": 27, "the rest": 4}, "shares_within_0.3_eV_of_the_conduction_band_bottom_percent": {"O 2p": 50, "C 2p": 47, "the rest": 3}, "shares_of_the_highest_filled_state_percent": {"O 2p": 63, "C 2p": 34, "the rest": 3}, "shares_of_the_lowest_empty_state_percent": {"O 2p": 50, "C 2p": 47, "the rest": 3}}, "ground_state": {"method": "r²SCAN", "program": "our DFT code", "energy_above_hull_meV_per_atom": 264, "magnetic_order": "none"}, "notes_on_the_results": {"notes": ["The highest energy at which Rb 4p holds most of the states is −9.10 eV, and the next band begins 0.40 eV above that."]}, "run_times": {"this_property": ["Our DFT code, r²SCAN single point with density of states (14 atoms, 112 k-points, 960-point k-mesh for the density of states): 17 s on 16 vCPUs (AMD EPYC)."]}}